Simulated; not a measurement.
{"formula": "LiLaP4O12", "space_group": "C2/c", "property": "Seebeck coefficient against doping and temperature", "of": {"carriers": "holes"}, "method": {"name": "Boltzmann equation at a constant relaxation time, on r²SCAN's bands with spin–orbit coupling", "program": "The DFT code and BoltzTraP2 26.3.1", "known_error": "In our only tests with gaps over 1 eV in r²SCAN, on three oxides and TiCoSb, whose gaps reach 2.2 eV, it fell short of all 14 measured coefficients, typically by a third."}, "notes": ["BoltzTraP2 interpolated the bands from 32 k-points that symmetry leaves distinct, and misses further points near the edges by about 2 meV.", "Each mass is that of one parabolic band with as many holes and the same conductivity or Seebeck coefficient.", "The values without an axis are for grains of all orientations side by side. In so low a symmetry the axes are the conductivity's principal ones, which are found anew at each doping and temperature.", "While one sign of carrier conducts, the coefficient depends on how the relaxation time changes with energy, and not on its length. The second set of values has scattering in proportion to the density of states, which in doped crystals missed measurements by more, nearly always falling short, and sometimes had the wrong sign.", "Doping only moves the Fermi level in the static crystal's bands, which is crude at 10²¹ per cm³. Phonon drag and polarons are left out, and whether the crystal can be so doped or so heated isn't calculated.", "The remaining notes are on the crystal's structure and ground state.", "The gap in r²SCAN is typically 20 to 30% too narrow, by our tests."], "caution": "Some of these results are doubtful; see the notes after them.", "structure": {"cell": {"a": 16.601, "b": 7.11, "c": 9.929, "beta": 126.52}, "sites": [["Li", "4e", 0, 0.1987, 0.25], ["La", "4e", 0, 0.6968, 0.25], ["P", "8f", 0.1389, 0.0618, 0.1658], ["P", "8f", 0.15, 0.3353, 0.5965], ["O", "8f", 0.0657, 0.0089, 0.2012], ["O", "8f", 0.076, 0.3926, 0.4177], ["O", "8f", 0.115, 0.2237, 0.0529], ["O", "8f", 0.1312, 0.3834, 0.7211], ["O", "8f", 0.1622, 0.1121, 0.5927], ["O", "8f", 0.2431, 0.093, 0.346]], "relaxed_in": "r²SCAN", "starting_structure": "a measured one from the Crystallography Open Database"}, "values": {"net_doping_per_cm3": [1e+18, 1e+19, 1e+20, 1e+21], "seebeck_coefficient_microvolt_per_K": {"300 K": [819, 621, 422, 224], "600 K": [870, 671, 473, 274], "900 K": [897, 699, 500, 301]}, "seebeck_coefficient_with_scattering_by_density_of_states_microvolt_per_K": {"300 K": [814, 616, 418, 226], "600 K": [878, 679, 481, 283], "900 K": [906, 708, 510, 311]}, "seebeck_coefficient_by_axis_microvolt_per_K": {"best conducting": {"300 K": [800, 602, 403, 204], "600 K": [863, 664, 466, 266], "900 K": [888, 690, 491, 292]}, "second": {"300 K": [831, 632, 434, 233], "600 K": [862, 664, 465, 268], "900 K": [894, 696, 497, 299]}, "third": {"300 K": [833, 635, 437, 244], "600 K": [890, 692, 494, 295], "900 K": [912, 714, 516, 316]}}, "conductivity_over_relaxation_time_1e18_per_ohm_m_s": {"300 K": [0.00074, 0.0074, 0.073, 0.69], "600 K": [0.00052, 0.0052, 0.052, 0.5], "900 K": [0.00042, 0.0042, 0.042, 0.41]}, "conductivity_over_relaxation_time_by_axis_1e18_per_ohm_m_s": {"best conducting": {"300 K": [0.0009, 0.009, 0.089, 0.81], "600 K": [0.00059, 0.0059, 0.058, 0.56], "900 K": [0.00045, 0.0045, 0.045, 0.44]}, "second": {"300 K": [0.00083, 0.0083, 0.082, 0.8], "600 K": [0.00056, 0.0056, 0.056, 0.53], "900 K": [0.00044, 0.0044, 0.044, 0.43]}, "third": {"300 K": [0.00049, 0.0049, 0.049, 0.46], "600 K": [0.00041, 0.0041, 0.041, 0.4], "900 K": [0.00036, 0.0036, 0.036, 0.35]}}, "fermi_level_below_the_valence_band_top_eV": {"300 K": [-0.2, -0.14, -0.08, -0.02], "600 K": [-0.44, -0.33, -0.21, -0.08], "900 K": [-0.7, -0.52, -0.34, -0.16]}, "conductivity_mass_in_electron_masses": {"300 K": [38, 38, 38, 41], "600 K": [54, 54, 55, 56], "900 K": [67, 67, 67, 69]}, "seebeck_mass_in_electron_masses": {"300 K": [12, 12, 12, 12], "600 K": [9.2, 9.2, 9.2, 8.9], "900 K": [7.6, 7.6, 7.6, 7.4]}, "highest_power_factor_over_relaxation_time_1e10_W_per_m_K2_s": {"300 K": 3.5, "600 K": 3.8, "900 K": 3.7}, "doping_at_that_power_factor_per_cm3": {"300 K": 1e+21, "600 K": 1e+21, "900 K": 1e+21}, "seebeck_coefficient_at_that_power_factor_microvolt_per_K": {"300 K": 224, "600 K": 274, "900 K": 301}, "gap_of_these_bands_eV": 6.12}, "ground_state": {"method": "r²SCAN", "program": "dft", "energy_above_hull_meV_per_atom": 0, "magnetic_order": "none"}, "notes_on_the_results": {"notes": ["The holes are so heavy that they may hop rather than move in bands, which the calculation assumes.", "The bands have a gap of 6.12 eV, against a gap of 6.20 eV without spin–orbit coupling. r²SCAN puts empty f bands too low and filled ones too high, so these results would be unreliable if the narrow f bands of La lay near a band edge, which this calculation doesn't tell.", "Within 0.3 eV of their top, the valence bands have maxima at Γ (one valley), at the zone-boundary point k = (0, 0, 0.5) (one valley, 0.01 eV lower), at the zone-boundary point k = (1, 0, 0) (one valley, 0.06 eV lower), at the zone-boundary point k = (1, 0, −0.5) (one valley, 0.09 eV lower) and further off at other points. Here k is in the reciprocal axes of the conventional cell. Valleys with a barrier of under 15 meV between them count as one.", "The highest power factor is sought among the dopings of 10¹⁷ to 10²¹ per cm³ that give the coefficient the carriers' own sign, and leave the Fermi level within 0.5 eV of the gap. At 300, 600 and 900 K it is still rising at one of those limits."]}, "run_times": {"this_property": ["r²SCAN+SOC single point with band energies, 2 runs (36 atoms, 24 k-points, bands at 32 k-points): 51 to 72 s each on 16 vCPUs (Intel Xeon).", "BoltzTraP2, band interpolation and Boltzmann transport (36 atoms, 37 bands, 32 irreducible k-points): 7 s on 4 vCPUs (AMD EPYC).", "BoltzTraP2, band interpolation and search for valleys (36 atoms, 37 bands, 32 irreducible k-points): 5 s on 4 vCPUs (Intel Xeon).", "Together these used 34 vCPU-minutes."]}}